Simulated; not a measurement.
{"formula": "NaFe2O3", "space_group": "P2_1/m", "property": "relaxed structure and formation energy", "method": {"name": "r²SCAN+U (U = 2.5 eV on Fe)", "program": "dft", "known_error": "On oxides and halides with a U in our tests, it missed measured formation enthalpies by 0.03 eV per atom and volumes by 1% on average. Its competing phases and elements may have used any of our builds. Put on one zero, their energies agreed within 0.13 meV per atom in nine of ten, but about one magnetic run in fifty ended in another state."}, "notes": ["A learned potential took the relaxation's first steps, and DFT finished it. No distortion of lower symmetry was looked for, except any that an order of spins or orbitals brings, so the crystal may be unstable against one.", "The hull is built from a list of measured and predicted phases of these elements, in the same method. Most of those were relaxed by a learned potential and then loosely by DFT, which in a few left the potential's cell as it was.", "The energies of the metals with a U, and of O₂, F₂ and Cl₂, each have a shift that is fitted to measured formation enthalpies.", "A label such as Fe1 counts that element's sites, in the structure's order.", "The formation energy is relative to bcc Na, Fe's fitted energy and O₂'s fitted energy.", "In our tests on oxides, the gap in r²SCAN with a U missed measured ones by 0.5 eV on average, and was about as often too wide as too narrow.", "r²SCAN+U can choose the wrong magnetic order, or give one to a crystal that really has none.", "With a U, an order of the d orbitals can distort a crystal far more than it really does."], "caution": "Some of these results are doubtful; see the notes after them.", "structure": {"cell": {"a": 5.401, "b": 3.051, "c": 7.703, "beta": 90.55}, "sites": [["Na", "2e", 0.2448, 0.25, 0.0037], ["Fe", "2e", 0.591, 0.25, 0.3296], ["Fe", "2e", 0.912, 0.25, 0.6657], ["O", "2e", 0.275, 0.25, 0.4964], ["O", "2e", 0.5671, 0.25, 0.7981], ["O", "2e", 0.9082, 0.25, 0.2096]], "relaxed_in": "r²SCAN+U (U = 2.5 eV on Fe)", "before_relaxation": {"source": "a calculated one from the Materials Project", "space_group": "P-3m1", "cell": {"a": 3.112, "c": 7.847}, "sites": [["Na", "1a", 0, 0, 0], ["Fe", "2d", "1/3", "2/3", 0.3334], ["O", "1b", 0, 0, 0.5], ["O", "2d", "1/3", "2/3", 0.7928]]}}, "values": {"formation_energy_eV_per_atom": -1.664, "energy_above_hull_meV_per_atom": 15, "band_gap_eV": 0.74, "gap_is_direct": false, "least_direct_gap_eV": 1.73, "density_g_per_cm3": 4.78, "volume_Å3_per_atom": 10.58, "magnetic_order": "ferrimagnetic", "kind_of_order_is_decided_in_this_method": true, "net_moment_μB_per_formula_unit": 1.0, "dimensions_of_bonding": 3, "is_polar": false, "nearest_neighbours_Å": {"Fe–O": 1.95, "Na–O": 2.36}, "neighbours": {"Na": "6 O (1 at 2.36, 4 at 2.38 and 1 at 2.42 Å) [NaO₆ octahedron, angles 78 to 101°]", "Fe1": "6 O (1 at 1.95, 2 at 2.00 and 3 at 2.15 Å) [FeO₆ octahedron, uneven bonds, angles 84 to 99°]", "Fe2": "6 O at 2.04 to 2.37 Å [FeO₆ octahedron, uneven bonds, angles 82 to 101°]", "O1": "6 Fe (3 at 2.15, 2 at 2.21 and 1 at 2.37 Å)", "O2": "3 Fe (2 at 2.00 and 1 at 2.13 Å) and 3 Na (1 at 2.36 and 2 at 2.38 Å)", "O3": "3 Fe (1 at 1.95 and 2 at 2.04 Å) and 3 Na (2 at 2.38 and 1 at 2.42 Å)"}, "shortest_distances_of_other_pairs_Å": {"Na–Na": 3.05, "Fe–Fe": 3.05, "Na–Fe": 3.09}, "lowest_mixture_of_other_formulas": [{"formula": "NaFeO2", "space_group": "R-3m", "share_of_atoms": 0.667, "formation_energy_eV_per_atom": -1.797, "structure_is_from": "the Materials Project"}, {"formula": "Fe3O4", "space_group": "Imma", "share_of_atoms": 0.292, "formation_energy_eV_per_atom": -1.65, "structure_is_from": "the Materials Project"}, {"formula": "Fe", "share_of_atoms": 0.042}], "energy_above_that_mixture_meV_per_atom": 15}, "measured": ["Measured on NaFe2O3 (P-3m1): volume 10.42 Å³/atom (diffraction)."], "notes_on_the_results": {"notes": ["The crystal's relaxation began in space group P-3m1 with 6 atoms in the primitive cell, and didn't keep that symmetry.", "Through its 6 O, Na shares edges with 6 Na and 6 Fe, and corners with 6 Fe. Through its 6 O, each Fe shares edges with 3 Na and 9 Fe, and corners with 3 Na and 3 Fe (Fe–O–Fe 172 to 177°).", "Another structure of this formula, one from the Materials Project in space group C2, lies 1 meV per atom below the crystal, which counts as a tie, and has nearly the same volume.", "The lowest calculated mixture of competing phases rests on the fitted energy of Fe, with which that metal's compounds are usually off by 0.1 eV for each of its atoms, and seldom by over 0.3. Alloys and other metal-rich compounds of Fe are left out in r²SCAN+U, and one of them might lower the mixture.", "Against the structure on which the magnetic orders were first compared, the lowest one's relaxation strains the crystal by up to 2.0% and shifts atoms by up to 0.21 Å.", "Occupations of the d shells' natural orbitals, out of 1 for each spin, with U = 2.5 eV on Fe: Fe1, majority 1.00 × 3, 0.99 × 2 and minority 0.27 × 2, 0.11, 0.10, 0.08; Fe2, majority 1.00 × 2, 0.99 × 2, 0.98 and minority 0.98, 0.14, 0.10, 0.04 × 2.", "The electrons with a U may settle in several states, and this is the lowest that a search found in this cell. The orbitals with a U have less symmetry than the starting structure, and the atoms were free to follow.", "The band gap runs from the top of the valence bands at the zone-boundary point k = (0.5, 0, 0) in the majority spin to the bottom of the conduction bands at the zone-boundary point k = (0.5, 0, 0) in the other. The least direct gap within one spin lies at the zone-boundary point k = (0.5, 0, 0). Here k is in the reciprocal axes of the conventional cell."]}, "run_times": {"relaxation_and_ground_state": ["r²SCAN+U single point, 11 runs: from 6 s (6 atoms, 144 k-points, spin-polarised) to 27 s (6 atoms, 576 k-points, spin-polarised, light settings) on 4 vCPUs (AMD EPYC), summing to 3.1 min.", "r²SCAN+U single point, 15 runs (12 atoms, spin-polarised): from 12 s (270 k-points, light settings) to 33 s (288 k-points) on 16 vCPUs (AMD EPYC), summing to 5.0 min.", "r²SCAN+U search for the lowest filling of the orbitals, 3 runs (spin-polarised, light settings): from 29 s to 2.4 min (both of those: 6 atoms, 50 k-points) on 4 vCPUs (AMD EPYC), summing to 4.6 min.", "r²SCAN+U relaxation, 9 runs (spin-polarised): from 29 s (6 atoms, 576 k-points, 6 steps) to 4.2 min (12 atoms, 288 k-points, 17 steps) on 16 vCPUs (AMD EPYC), summing to 11 min.", "r²SCAN+U single point (6 atoms, 144 k-points, spin-polarised): 31 s on 4 vCPUs (AMD EPYC).", "r²SCAN+U single point with band energies, 2 runs (12 atoms, 288 k-points, spin-polarised): 14 s (bands at 27 k-points) and 18 s (bands at 271 k-points) on 16 vCPUs (AMD EPYC).", "Together these used 5.1 vCPU-hours."]}}